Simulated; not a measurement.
{"material": "amorphous Hf₆₈Ta₃₂ oxide", "nominal_atomic_percent": {"Hf": 21.52, "O": 68.35, "Ta": 10.13}, "how_its_cells_were_made": "The learned potential PET-MAD-S 1.6 cooled 6 melts of about 99 atoms (starting temperature 4400 to 4500 K) at 97 to 99 K/ps, with its pressure corrected to DFT's, to 45% of their starting temperature, and then to 300 K in a few ps. VASP, in r²SCAN+rVV10 without spin, then relaxed each glass's atoms and volume at 0 K. Springs kept the hot anions from pairing. So fast a quench leaves more disorder than a real glass has, and the composition may really crystallise or unmix.", "cell": "Number 2 of 6. One cell's values scatter about the glass's.", "atoms_in_the_cell": {"Hf": 22, "O": 69, "Ta": 10}, "structure": {"method": "A learned potential's quench, last relaxed in r²SCAN+rVV10 by our DFT code.", "cubic_cell_side_angstrom": 10.793, "positions_angstrom": {"Hf": [[8.89, 10.5, 2.49], [0.77, 9.74, 4.65], [4.34, 9.57, 5.84], [1.63, 3.38, 5.73], [0.94, 10.72, 10.38], [4.14, 10.51, 1.85], [4.77, 7.37, 9.02], [5.71, 1.3, 8.06], [6.53, 4.98, 7.16], [5.76, 2.27, 0.72], [0.78, 3.21, 10.53], [4.3, 7.19, 1.98], [2.53, 1.07, 7.7], [7.1, 8.26, 0.85], [1.72, 8.51, 7.4], [9.6, 7.58, 6.69], [1.17, 6.61, 9.9], [2.08, 6.57, 4.62], [6.81, 5.3, 10.47], [8.92, 3.18, 1.84], [9.88, 6.81, 2.71], [9.4, 4.51, 4.78]], "O": [[6.11, 0.9, 6.14], [6.64, 6.57, 8.53], [7.4, 0.46, 3.69], [0.85, 8.58, 10.26], [1.55, 1.68, 0.96], [2.73, 7.18, 0.6], [5.18, 0.43, 0.32], [5.34, 6.66, 0.17], [7.67, 4.34, 8.9], [0.65, 7.84, 5.68], [0.03, 9.94, 1.38], [3.23, 1.95, 5.87], [0.37, 7.08, 8.07], [9.01, 5.05, 2.73], [1.14, 1.68, 9.28], [1.78, 10.19, 8.58], [3.07, 8.74, 2.66], [2.27, 10.19, 6.08], [9.61, 2.28, 10.76], [4.39, 1.87, 2.21], [6.28, 6.79, 2.73], [8.86, 6.78, 4.69], [5.3, 8.48, 7.4], [5.7, 8.72, 4.62], [6.25, 6.02, 5.47], [5.72, 2.85, 4.46], [7.18, 3.89, 1.04], [9.77, 10.07, 4.19], [8.83, 1.0, 6.01], [3.16, 7.91, 5.89], [0.71, 1.47, 6.61], [9.97, 1.44, 2.51], [5.42, 8.98, 1.73], [5.01, 3.89, 10.45], [9.88, 0.03, 9.32], [0.28, 5.73, 4.07], [6.82, 1.94, 9.71], [8.33, 3.01, 3.8], [7.91, 3.61, 6.2], [0.28, 6.81, 1.08], [8.85, 8.18, 8.54], [2.3, 4.59, 10.05], [8.74, 5.75, 7.03], [8.08, 6.59, 0.41], [8.39, 8.4, 2.57], [8.17, 10.0, 0.44], [2.36, 3.31, 7.71], [10.52, 4.73, 9.47], [0.09, 3.09, 4.31], [2.44, 5.11, 5.79], [2.59, 10.05, 0.63], [4.27, 10.75, 7.56], [3.4, 6.07, 3.26], [2.53, 3.04, 3.72], [7.46, 10.74, 8.4], [2.78, 7.44, 8.76], [10.63, 4.15, 6.54], [3.95, 1.9, 9.07], [6.22, 8.74, 9.8], [0.2, 3.69, 1.62], [9.25, 2.28, 8.26], [0.73, 8.16, 3.24], [4.28, 0.08, 4.06], [10.48, 9.66, 6.84], [7.74, 8.44, 6.24], [7.67, 1.44, 1.29], [4.5, 5.48, 8.14], [5.42, 3.28, 7.58], [1.54, 0.47, 3.51]], "Ta": [[10.02, 0.67, 7.38], [6.93, 7.37, 4.4], [0.97, 2.12, 2.78], [4.13, 1.98, 4.18], [9.4, 4.17, 8.03], [7.21, 8.83, 8.1], [1.47, 8.52, 1.43], [3.77, 3.87, 8.87], [8.34, 0.9, 10.21], [7.38, 1.77, 4.99]]}}, "density": {"method": "The volume that VASP's r²SCAN+rVV10 gave after the learned potential's quench.", "known_error": "It was 4% from the measured density (root mean square) in 45 oxide glasses and dense films.", "g_per_cm3": 9.03}, "thermal_conductivity": {"method": "Calculated by the harmonic theory of Allen and Feldman, in r²SCAN+rVV10 without spin, by our plane-wave PAW DFT code. That relaxed the cell's atoms again at its volume, to 0.003 eV/Å, and found its force constants by perturbation theory, at 500 eV and Γ. They were interpolated to 4×4×4 wavevectors, with the long-ranged forces of the Born charges. A mode's diffusivity sums its couplings to the others by the heat flux, and we gave that sum's delta function a Gaussian's standard deviation of 1.1 meV, which is four spacings of the lower half of the modes. The modes have Bose–Einstein statistics, and the structure is frozen at every temperature. Anharmonicity, the long free paths of sound waves, any electrons' heat and a film's interfaces are left out.", "known_error": "It usually reads low, and it failed its check on films. For about 55 bulk oxide glasses at room temperature, it gave a median 0.8 of the measured value, and 0.65 to 1.1 for eight in ten. About a quarter of those were measured as diffusivities, which we multiplied by our own heat capacities. For 19 oxide and nitride films the median was 0.8 too, but that range was 0.5 to 1.6, and it predicted the changes between one laboratory's films no better than assuming none. In–Zn and In–Ga–Zn oxides read 0.45 to 0.75, and no oxide of Hf or Zr could be checked. Other temperatures are nearly unchecked, and the cold values can be much lower still, as Si₃N₄'s was at 100 K.", "at_300_k_w_per_m_k": 0.769, "along_x_y_and_z_at_300_k_w_per_m_k": [0.784, 0.733, 0.789], "by_temperature_w_per_m_k": {"100 K": 0.372, "150 K": 0.513, "200 K": 0.624, "250 K": 0.707, "300 K": 0.769, "400 K": 0.848, "500 K": 0.892, "600 K": 0.919}}, "dielectric_response": {"method": "Perturbation theory in r²SCAN+rVV10 by our DFT code, on a shifted 2×2×2 mesh, with the ions' part from the harmonic modes at Γ. One soft mode can dominate that part in a cell.", "known_error": "These weren't themselves checked against measurements. In 356 oxide cells both constants were a median 2% above those of a method in VASP, whose static constant erred by about 25% against measured oxides. That one was 1.6 to 1.8 times too high for five of nine films with much La or Zr, and only 0.4 to 0.6 of the four highest measured constants, those of Nb₂O₅, SrTa₂O₆, LaLuO₃ and a bismuth borate.", "electronic_dielectric_constant": 4.44, "static_dielectric_constant": 20.6, "mean_born_charges_e": {"Hf": 5.11, "O": -2.48, "Ta": 5.87}}, "run_times": ["r²SCAN+rVV10 relaxation, perturbation theory with a field and Allen–Feldman sums in our DFT code (101 atoms): 794 s on 16 vCPUs (AMD EPYC)."]}